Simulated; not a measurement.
{"formula": "CaFe2O(BO3)2", "space_group": "R32", "property": "surface energy and band edges", "of": {"face": "(1 0 -1 4)", "termination": "O, with Fe at 0.24 Å beneath it as cut"}, "method": {"name": "r²SCAN+U (U = 2.5 eV on Fe) on a slab, with HSE06 for the band edges that are marked so", "program": "dft", "known_error": "Magnets with a gap are untested, and on ten faces of other crystals ionisation energies were on average 0.8 eV too low in r²SCAN and 0.4 eV off in HSE06, and up to 1.7 and 1.1 too low. No slab in those tests had a U."}, "notes": ["The slab was started in the crystal's magnetic order, and no other was tried at the face.", "The band edges are the crystal's own, and leave out the face's states in the gap.", "The moments are sizes, for each element's outermost atoms, however deep those lie. Each is within a sphere whose radius is about 0.4 of its atom's shortest bond, so a change in that bond at the face changes the value by that alone.", "The cut breaks 4.1 Ca–O (2.38 Å) and 4.1 Fe–O (1.91 Å) bonds per nm², for the two new faces together.", "With a U, the d or f electrons at a face may have several states, and no other was sought.", "The slab is bare and stoichiometric. A learned potential (PET-OMat) chose its cut and starting positions, from which r²SCAN+U relaxed it, with its middle held. A reconstruction may have been missed.", "The remaining notes are on the crystal's structure and ground state.", "In our tests on oxides, the gap in r²SCAN with a U missed measured ones by 0.5 eV on average, and was about as often too wide as too narrow.", "r²SCAN+U can choose the wrong magnetic order, or give one to a crystal that really has none."], "caution": "Some of these results are doubtful; see the notes after them.", "values": {"surface_energy_J_per_m2": 0.69, "ionisation_energy_eV": 7.29, "electron_affinity_eV": 3.94, "ionisation_energy_hse06_eV": 8.09, "electron_affinity_hse06_eV": 3.61, "gap_at_face_eV": 2.48, "filled_surface_states_above_valence_top_eV": 0.54, "empty_surface_states_below_conduction_bottom_eV": 0.32, "tensile_surface_stress_averaged_over_directions_N_per_m": 0.6, "outer_atoms_move_out_from_slab_middle_A": {"O": 0.14}, "moment_within_spheres_of_topmost_atoms_μB": {"Fe": 3.61}, "their_moment_within_spheres_in_the_crystal_μB": {"Fe": 3.68}}, "structure": {"cell": {"a": 4.927, "c": 24.367}, "sites": [["Ca", "3a", 0, 0, 0], ["Fe", "6c", 0, 0, 0.4271], ["B", "6c", 0, 0, 0.2702], ["O", "3b", 0, 0, 0.5], ["O", "18f", 0.0145, 0.7289, 0.2716]], "relaxed_in": "r²SCAN+U (U = 2.5 eV on Fe)", "starting_structure": "a calculated one from the Alexandria database", "slab": {"atoms": 120, "thickness_A": 17.5, "surface_cell": {"a": 9.85, "b": 11.07, "gamma": 116.4}}}, "ground_state": {"method": "r²SCAN+U", "program": "dft", "energy_above_hull_meV_per_atom": 73, "magnetic_order": "antiferromagnetic"}, "notes_on_the_results": {"notes": ["The surface stress isn't converged with thickness: a thinner slab gives 0.9 N/m."]}, "run_times": {"this_property": ["The learned potential PET-OMat, first guess at the structure, which DFT may not use (24 atoms): 17 s on 4 vCPUs (AMD EPYC).", "The learned potential PET-OMat, screening and relaxations of candidate slabs, 4 runs: from 4.4 min (at most 96 atoms, 1 face) to 15 min (at most 200 atoms, 6 faces) on 16 vCPUs (AMD EPYC), summing to 38 min.", "r²SCAN+U relaxation in a fixed cell, 6 runs (spin-polarised, cell with vacuum): from 2.1 min (120 atoms, 4 k-points, 7 steps) to 6.4 min (96 atoms, 4 k-points, 9 steps) on 16 vCPUs, summing to 22 min.", "r²SCAN+U single point, 14 runs (spin-polarised): from 16 s (48 atoms, 6 k-points, cell with vacuum) to 12 min (144 atoms, 9 k-points, cell with vacuum) on 16 vCPUs, summing to 39 min.", "r²SCAN+U single point (144 atoms, 42 k-points, spin-polarised, cell with vacuum): 35 min on 32 vCPUs (Intel Xeon).", "r²SCAN+U single point with band energies, 4 runs (spin-polarised): from 13 s (24 atoms, 30 k-points, bands at 1 k-point) to 9.1 min (120 atoms, 6 k-points, bands at 14 k-points, cell with vacuum) on 16 vCPUs, summing to 20 min.", "r²SCAN+U single point with band energies (24 atoms, 16 k-points, bands at 1 k-point, spin-polarised): 22 s on 4 vCPUs (Intel Xeon).", "HSE06 single point with band energies (24 atoms, 16 k-points, bands at 2 k-points, spin-polarised): 53 s on 16 vCPUs (AMD EPYC).", "HSE06 single point, 3 runs (spin-polarised, cell with vacuum): from 1.9 min (48 atoms, 6 k-points) to 13 min (96 atoms, 4 k-points) on 16 vCPUs, summing to 17 min.", "Together these used 55 vCPU-hours.", "These runs were for 3 cuts of its faces together."]}}